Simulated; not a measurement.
{"formula": "Nb5S8", "space_group": "P312", "property": "magnetic moments under pressure", "method": {"name": "r²SCAN+rVV10, from cells of slightly less and more volume with the shape and atoms relaxed, at 0 K", "program": "our DFT code", "known_error": "In our tests of r²SCAN on three strongly magnetic metals, the net moment's fall with pressure was within 12% of the measured one in two of them, but three times too small in YFe₂, and in 29 crystals whose d ln m/d ln V was 1 or more, another meta-GGA found no magnetic order in half, and typically differed by a factor of two in the rest."}, "notes": ["Its molecules, chains or layers are only weakly bound to one another, so the modulus, and any slope per GPa, is rough.", "The remaining notes are on the crystal's structure and ground state.", "r²SCAN+rVV10 can give a metal moments that are too large, or that the real one lacks, and can choose the wrong order."], "caution": "Some of these results are doubtful; see the notes after them.", "values": {"log_moment_slope_with_log_volume": 1.17, "hydrostatic_bulk_modulus_GPa": 77.0}, "structure": {"cell": {"a": 5.78, "c": 24.923}, "sites": [["Nb", "1a", 0, 0, 0], ["Nb", "2g", 0, 0, 0.1278], ["Nb", "2g", 0, 0, 0.3805], ["Nb", "2h", "1/3", "2/3", 0.1261], ["Nb", "2h", "1/3", "2/3", 0.2544], ["Nb", "2h", "1/3", "2/3", 0.3815], ["Nb", "2i", "2/3", "1/3", 0.1269], ["Nb", "2i", "2/3", "1/3", 0.3805], ["S", "6l", 0.0001, 0.3333, 0.6829], ["S", "6l", 0.3334, 0.0014, 0.5574], ["S", "6l", 0.3349, 0.0011, 0.0639], ["S", "6l", 0.3349, 0.0021, 0.1901]], "relaxed_in": "r²SCAN+rVV10", "starting_structure": "a calculated one from the Materials Project"}, "ground_state": {"method": "r²SCAN+rVV10", "program": "our DFT code", "energy_above_hull_meV_per_atom": 12, "magnetic_order": "ferrimagnetic", "kind_of_order_is_decided_in_this_method": false}, "notes_on_the_results": {"notes": ["With 2% less and more volume (steps of 0.02 in ln V), and the shape and atoms relaxed, in the same magnetic order, the pressure changes by +1.71 and −1.37 GPa, which is a bulk modulus of 77.0 GPa. Each 1% of volume changes a by 0.23% and c by 0.53%.", "The integral of the spin density's size, which is 0.16 μB per atom, changes by −2.51% when squeezed and by +2.16% when stretched, so d ln m/d ln V is 1.17. The net moment changes by −0.007 and +0.005 μB per formula unit.", "Its elastic constants didn't settle whether the structure is mechanically stable, and these results are for it with its symmetry kept.", "The remaining notes are on the crystal's structure and ground state.", "An estimate puts this formula's other structure higher. It rests on a stored DFT result in ABINIT's r²SCAN, shifted by a fit to the scale of our DFT code's r²SCAN+rVV10. Only the shift depends on a structure that a learned potential relaxed.", "The magnetic order is undecided, since the lowest states are too close to rank with confidence."]}, "run_times": {"this_property": ["Our DFT code, r²SCAN+rVV10 relaxation in a fixed cell, 7 runs (39 atoms, 162 k-points, spin-polarised): from 74 s (3 steps) to 7.9 min (6 steps) on 16 vCPUs, summing to 26 min."]}}